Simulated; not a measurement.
{"material": "amorphous Al₀.₆Hf₀.₄O₁.₇ on SiGe", "family": "amorphous insulators on silicon, germanium and other cubic channels", "design": {"channel": "SiGe", "host": "Al", "guest": "Hf", "share": 0.4, "nitrogen": 0}, "what": "one periodic stack of amorphous Al₀.₆Hf₀.₄O₁.₇ and SiGe(001), with two interfaces", "formula": "Al30Hf20Ge44O101Si44", "method": "A stack is periodic, with two abrupt interfaces on SiGe(001), and has no native oxide, interlayer, hydrogen or fixed charge. The insulator has just enough extra anions to take the electrons of the faces' cut bonds. The channel is an unstrained, ordered cell of eight atoms, and not a random alloy. The insulator was melted and quenched between the faces by the learned potential PET-MAD, with every mass set to 25 u, under restraints that keep the channel whole, its back bonds free of anions, the anions apart and the film unpolarised. Then r²SCAN relaxed it for up to about eight steps at one k-point, with the channel's inner planes held, and lined up the two sides by the potentials at their atoms. The insulator's edges are medians over 6 cells of the glass alone, which PET-MAD quenched and r²SCAN relaxed. They are from PBE0 with 1/ε∞ of exact exchange, in one snapshot of PET-MAD's zero-point and 300 K vibrations. The channel's edges are HSE06's at r²SCAN's lattice, with the valence edge raised as spin–orbit coupling raises r²SCAN's. The code is our DFT code, but for the channel's lattice and spin–orbit shift and the glass's ε∞, which are VASP's.", "check_against_measurements": {"summary": "This method failed its check, against internal photoemission from one group on 12 channels and photoemission from seven groups on silicon. Between channels, a change in the insulator's conduction edge over the channel's valence edge was 0.68 eV off (root mean square), where 0.5 was allowed and predicting no change gives 0.70. A change of insulator was 0.69 eV off for electrons, against 0.64, and 0.87 for holes, against 0.92. Without silica, both were about twice as far off as predicting no change. Against internal photoemission, the conduction edges of insulators other than silica lay 0.5 eV too low on silicon, on average, and 0.5 eV too high on germanium. Barriers for holes were 0.7 eV too high on average, and Al₂O₃'s and HfO₂'s on silicon 0.9 to 2.3 eV too high. Nine of the alloy channels weren't compared, SiGe among them. The channel's gap, which the barrier for electrons subtracts, is unchecked, as are the density, the permittivity and the bonds.", "properties": {}}, "caveats": ["The potential feels no long-range field, and it sets where the ions near the interface end up, and so the interface's dipole. Melting eight pairs again in r²SCAN moved their mean barriers by up to 0.7 eV, and the standard errors leave that out.", "A stack has a gap if r²SCAN gives it over 0.3 eV at its one k-point. The others are averaged in, and the mean is unsound if they are the majority.", "By our own rule, a cell is partly crystallised if its cations' strongest Bragg peak is over half a perfect crystal's. Glassy ones have 0.15 to 0.4 of it, and some lie between.", "The hybrid's gaps of these glasses can miss those of real films by about 2 eV either way. Silica's is 9.9 eV against a measured 8.9 (Afanas'ev and Stesmans, 2000)."], "this_stack": {"electron_barrier_ev": 1.325, "hole_barrier_ev": 4.607, "r2scan_gap_at_one_k_point_ev": 1.194}, "mean_of_all_stacks": {"electron_barrier_ev": 2.112, "hole_barrier_ev": 3.82, "percent_with_a_gap": 100.0}, "partly_crystallised": false, "strongest_bragg_peak_of_the_cations": 0.16, "mean_atom_of_the_channel_faces": {"bonds_to_insulator_anions": 2.062, "bonds_to_insulator_cations": 0.0, "bonds_along_the_face": 0.0, "share_with_under_four_bonds": 0.0}, "largest_force_left_ev_angstrom": 0.578, "quench_ps": 13.8, "structure_from_learned_potential": {"lattice_angstrom": [[11.106, 0.0, 0.0], [0.0, 11.106, 0.0], [0.0, 0.0, 31.214]], "sites_fractional": [["Si", 0.9992, 0.9739, 0.4396], ["Ge", 0.2709, 0.264, 0.4391], ["Si", 0.0401, 0.5272, 0.4433], ["Ge", 0.2392, 0.7459, 0.4387], ["Si", 0.5224, 0.0287, 0.4522], ["Ge", 0.7436, 0.23, 0.4451], ["Si", 0.4805, 0.4771, 0.4466], ["Ge", 0.7896, 0.7713, 0.4519], ["Si", 0.125, 0.3788, 0.3986], ["Ge", 0.3881, 0.1184, 0.3995], ["Si", 0.1199, 0.8685, 0.3922], ["Ge", 0.3909, 0.6271, 0.4016], ["Si", 0.6257, 0.3759, 0.4033], ["Ge", 0.8861, 0.1198, 0.4004], ["Si", 0.6269, 0.8774, 0.4092], ["Ge", 0.8861, 0.6257, 0.4025], ["Si", 0.0037, 0.2509, 0.3562], ["Ge", 0.2502, 0.0023, 0.3551], ["Si", 0.9978, 0.744, 0.3528], ["Ge", 0.254, 0.5057, 0.3561], ["Si", 0.5077, 0.2512, 0.3563], ["Ge", 0.7459, 0.9994, 0.3583], ["Si", 0.5112, 0.756, 0.3587], ["Ge", 0.7491, 0.5028, 0.3586], ["Si", 0.1223, 0.125, 0.3113], ["Ge", 0.3778, 0.375, 0.3113], ["Si", 0.1223, 0.625, 0.3113], ["Ge", 0.3778, 0.875, 0.3113], ["Si", 0.6223, 0.125, 0.3113], ["Ge", 0.8778, 0.375, 0.3113], ["Si", 0.6223, 0.625, 0.3113], ["Ge", 0.8778, 0.875, 0.3113], ["Si", 0.0027, 0.0, 0.2669], ["Ge", 0.2472, 0.25, 0.2669], ["Si", 0.0027, 0.5, 0.2669], ["Ge", 0.2472, 0.75, 0.2669], ["Si", 0.5027, 0.0, 0.2669], ["Ge", 0.7472, 0.25, 0.2669], ["Si", 0.5027, 0.5, 0.2669], ["Ge", 0.7472, 0.75, 0.2669], ["Si", 0.1223, 0.375, 0.2224], ["Ge", 0.3778, 0.125, 0.2224], ["Si", 0.1223, 0.875, 0.2224], ["Ge", 0.3778, 0.625, 0.2224], ["Si", 0.6223, 0.375, 0.2224], ["Ge", 0.8778, 0.125, 0.2224], ["Si", 0.6223, 0.875, 0.2224], ["Ge", 0.8778, 0.625, 0.2224], ["Si", 0.0027, 0.25, 0.1779], ["Ge", 0.2472, 0.0, 0.1779], ["Si", 0.0027, 0.75, 0.1779], ["Ge", 0.2472, 0.5, 0.1779], ["Si", 0.5027, 0.25, 0.1779], ["Ge", 0.7472, 0.0, 0.1779], ["Si", 0.5027, 0.75, 0.1779], ["Ge", 0.7472, 0.5, 0.1779], ["Si", 0.1223, 0.125, 0.1334], ["Ge", 0.3778, 0.375, 0.1334], ["Si", 0.1223, 0.625, 0.1334], ["Ge", 0.3778, 0.875, 0.1334], ["Si", 0.6223, 0.125, 0.1334], ["Ge", 0.8778, 0.375, 0.1334], ["Si", 0.6223, 0.625, 0.1334], ["Ge", 0.8778, 0.875, 0.1334], ["Si", 0.0011, 0.0042, 0.0903], ["Ge", 0.248, 0.2516, 0.0861], ["Si", 0.0051, 0.5013, 0.0868], ["Ge", 0.2491, 0.7489, 0.0873], ["Si", 0.5031, 0.0003, 0.0853], ["Ge", 0.7506, 0.2446, 0.0876], ["Si", 0.4966, 0.5067, 0.0906], ["Ge", 0.7438, 0.7531, 0.0892], ["Si", 0.1324, 0.387, 0.039], ["Ge", 0.3826, 0.131, 0.0394], ["Si", 0.1192, 0.8823, 0.0466], ["Ge", 0.4022, 0.6488, 0.0425], ["Si", 0.6126, 0.3732, 0.0506], ["Ge", 0.8876, 0.1239, 0.0414], ["Si", 0.6238, 0.8715, 0.0399], ["Ge", 0.879, 0.6345, 0.0461], ["Si", 0.0262, 0.2393, 0.9978], ["Ge", 0.2222, 0.0247, 0.9986], ["Si", 0.9951, 0.7671, 0.0017], ["Ge", 0.3003, 0.5025, 0.9945], ["Si", 0.4912, 0.281, 0.998], ["Ge", 0.7881, 0.9672, 0.9965], ["Si", 0.5663, 0.7372, 0.9816], ["Ge", 0.7249, 0.5137, 0.0108], ["O", 0.7266, 0.4355, 0.8768], ["O", 0.5629, 0.4703, 0.7062], ["Al", 0.0302, 0.9683, 0.7888], ["Al", 0.2291, 0.2616, 0.5457], ["Al", 0.8911, 0.4364, 0.6198], ["O", 0.5899, 0.4097, 0.577], ["O", 0.366, 0.2791, 0.7185], ["Al", 0.5784, 0.0702, 0.6381], ["O", 0.3061, 0.5036, 0.7475], ["Al", 0.4939, 0.3278, 0.6885], ["Hf", 0.8777, 0.4617, 0.9141], ["O", 0.5662, 0.7349, 0.7295], ["O", 0.1912, 0.2877, 0.612], ["O", 0.5184, 0.515, 0.4947], ["Al", 0.6655, 0.3, 0.8564], ["O", 0.908, 0.866, 0.9787], ["O", 0.8319, 0.6238, 0.8254], ["O", 0.5942, 0.6436, 0.8816], ["O", 0.9383, 0.1657, 0.697], ["Al", 0.9094, 0.1909, 0.8533], ["O", 0.1586, 0.6042, 0.6104], ["Al", 0.2858, 0.6471, 0.7235], ["Al", 0.8429, 0.6997, 0.5518], ["Hf", 0.7066, 0.1585, 0.7654], ["O", 0.7632, 0.8188, 0.8668], ["O", 0.6785, 0.7913, 0.9538], ["Al", 0.3651, 0.5039, 0.8056], ["O", 0.7896, 0.309, 0.7284], ["Hf", 0.837, 0.7203, 0.6484], ["O", 0.7377, 0.0722, 0.6247], ["O", 0.9924, 0.4351, 0.7605], ["O", 0.3937, 0.3464, 0.8065], ["O", 0.0761, 0.6865, 0.9702], ["O", 0.2615, 0.2542, 0.8754], ["O", 0.5547, 0.1444, 0.7982], ["O", 0.0699, 0.2152, 0.5409], ["O", 0.9309, 0.4244, 0.566], ["O", 0.0117, 0.7867, 0.6484], ["O", 0.1556, 0.9219, 0.8215], ["O", 0.9116, 0.933, 0.8269], ["O", 0.3711, 0.3834, 0.4527], ["Al", 0.4813, 0.017, 0.8217], ["O", 0.0516, 0.137, 0.8733], ["Al", 0.1, 0.583, 0.6622], ["O", 0.7861, 0.599, 0.5944], ["O", 0.7405, 0.8373, 0.6771], ["O", 0.8581, 0.6426, 0.9066], ["Al", 0.6666, 0.4082, 0.7462], ["O", 0.2032, 0.4661, 0.6717], ["O", 0.6092, 0.9952, 0.8586], ["Al", 0.5353, 0.9922, 0.5505], ["O", 0.902, 0.8861, 0.4631], ["O", 0.455, 0.7383, 0.945], ["Hf", 0.6199, 0.1002, 0.9178], ["O", 0.1008, 0.0332, 0.4699], ["O", 0.0336, 0.9206, 0.7369], ["Hf", 0.6325, 0.911, 0.7197], ["Hf", 0.9343, 0.7539, 0.8549], ["Al", 0.661, 0.5091, 0.613], ["O", 0.5812, 0.23, 0.6522], ["O", 0.748, 0.4013, 0.6415], ["O", 0.5777, 0.224, 0.9625], ["O", 0.0893, 0.0502, 0.6277], ["O", 0.392, 0.3748, 0.977], ["Al", 0.137, 0.6188, 0.9255], ["O", 0.2311, 0.5628, 0.8252], ["O", 0.2778, 0.8337, 0.4836], ["O", 0.5009, 0.86, 0.5796], ["Al", 0.7437, 0.9429, 0.833], ["O", 0.9025, 0.7002, 0.7151], ["O", 0.8624, 0.1923, 0.7984], ["Al", 0.0297, 0.7965, 0.7072], ["O", 0.6554, 0.3716, 0.805], ["O", 0.7037, 0.0864, 0.7069], ["Hf", 0.6635, 0.5498, 0.8289], ["Al", 0.4956, 0.2806, 0.5998], ["O", 0.3832, 0.3342, 0.5593], ["Al", 0.7941, 0.9807, 0.5804], ["Al", 0.4342, 0.2299, 0.77], ["Hf", 0.2474, 0.0021, 0.5047], ["O", 0.8082, 0.2591, 0.4959], ["O", 0.5965, 0.6341, 0.6403], ["O", 0.6011, 0.5938, 0.9854], ["Al", 0.0449, 0.5079, 0.538], ["O", 0.4231, 0.4845, 0.8695], ["O", 0.2874, 0.5709, 0.9382], ["Hf", 0.2101, 0.7335, 0.8278], ["O", 0.0985, 0.7212, 0.8826], ["Al", 0.5358, 0.6197, 0.6923], ["Hf", 0.0991, 0.2928, 0.9049], ["Hf", 0.2705, 0.4516, 0.6076], ["Hf", 0.1054, 0.7823, 0.5905], ["O", 0.4528, 0.0074, 0.4996], ["Al", 0.4704, 0.4679, 0.5441], ["O", 0.7936, 0.4448, 0.9666], ["O", 0.9174, 0.0702, 0.5656], ["O", 0.2465, 0.0967, 0.5597], ["O", 0.3414, 0.1112, 0.7914], ["O", 0.3862, 0.6634, 0.6789], ["Hf", 0.4248, 0.7361, 0.6124], ["O", 0.4034, 0.5791, 0.5786], ["O", 0.9725, 0.2915, 0.9521], ["O", 0.1838, 0.4345, 0.5478], ["O", 0.3155, 0.7405, 0.7682], ["O", 0.5718, 0.2727, 0.7373], ["O", 0.1126, 0.9166, 0.548], ["O", 0.7605, 0.1808, 0.8729], ["O", 0.9497, 0.5443, 0.6543], ["Hf", 0.781, 0.2175, 0.6668], ["O", 0.3625, 0.9998, 0.8621], ["O", 0.2421, 0.9432, 0.9496], ["O", 0.9553, 0.3389, 0.8678], ["Al", 0.7142, 0.7213, 0.9071], ["O", 0.5213, 0.9638, 0.6736], ["O", 0.1394, 0.6282, 0.4577], ["Hf", 0.0816, 0.2042, 0.6539], ["O", 0.5078, 0.1169, 0.5884], ["O", 0.0016, 0.6625, 0.5513], ["O", 0.735, 0.5453, 0.7615], ["O", 0.7251, 0.975, 0.7769], ["O", 0.4206, 0.3778, 0.6396], ["O", 0.9262, 0.2722, 0.6246], ["O", 0.4999, 0.9903, 0.9416], ["O", 0.1333, 0.1527, 0.9755], ["O", 0.079, 0.1262, 0.7877], ["Hf", 0.912, 0.5905, 0.7668], ["O", 0.5003, 0.6017, 0.7988], ["Hf", 0.3779, 0.8941, 0.9156], ["Al", 0.0848, 0.0626, 0.5713], ["O", 0.5071, 0.8962, 0.785], ["Al", 0.4279, 0.6216, 0.9009], ["O", 0.2635, 0.2008, 0.4912], ["O", 0.0693, 0.4786, 0.9148], ["O", 0.7706, 0.7102, 0.5037], ["O", 0.6867, 0.9885, 0.5416], ["O", 0.0287, 0.7112, 0.7999], ["Al", 0.4731, 0.7474, 0.7762], ["Al", 0.4009, 0.3286, 0.8647], ["O", 0.3504, 0.7444, 0.8716], ["O", 0.1327, 0.2739, 0.7139], ["O", 0.2689, 0.8111, 0.6088], ["O", 0.8428, 0.8245, 0.5898], ["Al", 0.2478, 0.3818, 0.717], ["O", 0.1397, 0.6787, 0.706], ["O", 0.6219, 0.1318, 0.4603], ["Hf", 0.2148, 0.0919, 0.8352], ["Hf", 0.9823, 0.2564, 0.7516], ["Hf", 0.9024, 0.2465, 0.5474], ["O", 0.5305, 0.2477, 0.878], ["O", 0.9927, 0.4694, 0.4872], ["O", 0.7606, 0.0371, 0.947]]}, "structure_after_r2scan": {"lattice_angstrom": [[11.106, 0.0, 0.0], [0.0, 11.106, 0.0], [0.0, 0.0, 31.214]], "sites_fractional": [["Si", 0.9896, 0.9723, 0.4391], ["Ge", 0.2677, 0.2664, 0.4382], ["Si", 0.0327, 0.5249, 0.442], ["Ge", 0.2288, 0.7419, 0.4397], ["Si", 0.5143, 0.0279, 0.4501], ["Ge", 0.7333, 0.2276, 0.4442], ["Si", 0.4728, 0.478, 0.4481], ["Ge", 0.7812, 0.7733, 0.4498], ["Si", 0.1216, 0.3777, 0.3984], ["Ge", 0.3814, 0.1196, 0.3989], ["Si", 0.1143, 0.8666, 0.3931], ["Ge", 0.3841, 0.6277, 0.4029], ["Si", 0.6195, 0.3769, 0.4045], ["Ge", 0.8804, 0.1218, 0.4007], ["Si", 0.6206, 0.8759, 0.4087], ["Ge", 0.8807, 0.6271, 0.4021], ["Si", 0.0011, 0.2495, 0.3558], ["Ge", 0.246, 0.9985, 0.3549], ["Si", 0.9957, 0.7426, 0.3524], ["Ge", 0.2519, 0.5038, 0.356], ["Si", 0.5056, 0.2508, 0.3561], ["Ge", 0.7436, 0.9974, 0.3579], ["Si", 0.5065, 0.7529, 0.3584], ["Ge", 0.7462, 0.5003, 0.3582], ["Si", 0.1223, 0.125, 0.3113], ["Ge", 0.3778, 0.375, 0.3113], ["Si", 0.1223, 0.625, 0.3113], ["Ge", 0.3778, 0.875, 0.3113], ["Si", 0.6223, 0.125, 0.3113], ["Ge", 0.8778, 0.375, 0.3113], ["Si", 0.6223, 0.625, 0.3113], ["Ge", 0.8778, 0.875, 0.3113], ["Si", 0.0027, 0.0, 0.2669], ["Ge", 0.2472, 0.25, 0.2669], ["Si", 0.0027, 0.5, 0.2669], ["Ge", 0.2472, 0.75, 0.2669], ["Si", 0.5027, 0.0, 0.2669], ["Ge", 0.7472, 0.25, 0.2669], ["Si", 0.5027, 0.5, 0.2669], ["Ge", 0.7472, 0.75, 0.2669], ["Si", 0.1223, 0.375, 0.2224], ["Ge", 0.3778, 0.125, 0.2224], ["Si", 0.1223, 0.875, 0.2224], ["Ge", 0.3778, 0.625, 0.2224], ["Si", 0.6223, 0.375, 0.2224], ["Ge", 0.8778, 0.125, 0.2224], ["Si", 0.6223, 0.875, 0.2224], ["Ge", 0.8778, 0.625, 0.2224], ["Si", 0.0027, 0.25, 0.1779], ["Ge", 0.2472, 0.0, 0.1779], ["Si", 0.0027, 0.75, 0.1779], ["Ge", 0.2472, 0.5, 0.1779], ["Si", 0.5027, 0.25, 0.1779], ["Ge", 0.7472, 0.0, 0.1779], ["Si", 0.5027, 0.75, 0.1779], ["Ge", 0.7472, 0.5, 0.1779], ["Si", 0.1223, 0.125, 0.1334], ["Ge", 0.3778, 0.375, 0.1334], ["Si", 0.1223, 0.625, 0.1334], ["Ge", 0.3778, 0.875, 0.1334], ["Si", 0.6223, 0.125, 0.1334], ["Ge", 0.8778, 0.375, 0.1334], ["Si", 0.6223, 0.625, 0.1334], ["Ge", 0.8778, 0.875, 0.1334], ["Si", 0.9995, 0.0042, 0.091], ["Ge", 0.2501, 0.2498, 0.0868], ["Si", 0.0034, 0.501, 0.0877], ["Ge", 0.251, 0.7442, 0.0886], ["Si", 0.5047, 0.9995, 0.0861], ["Ge", 0.7466, 0.2489, 0.0881], ["Si", 0.4956, 0.5076, 0.0898], ["Ge", 0.7428, 0.7517, 0.0892], ["Si", 0.1283, 0.3828, 0.0408], ["Ge", 0.3843, 0.1263, 0.04], ["Si", 0.1149, 0.8702, 0.0505], ["Ge", 0.3989, 0.6471, 0.0401], ["Si", 0.6117, 0.3768, 0.0483], ["Ge", 0.8825, 0.1276, 0.0434], ["Si", 0.6224, 0.8703, 0.0398], ["Ge", 0.8753, 0.6293, 0.046], ["Si", 0.0329, 0.2279, 0.0024], ["Ge", 0.2243, 0.0046, 0.0063], ["Si", 0.9862, 0.7674, 0.0038], ["Ge", 0.2868, 0.4966, 0.9974], ["Si", 0.4848, 0.2818, 0.9986], ["Ge", 0.7837, 0.9719, 0.0006], ["Si", 0.5521, 0.7436, 0.981], ["Ge", 0.7254, 0.5145, 0.0067], ["O", 0.681, 0.4428, 0.8815], ["O", 0.5411, 0.4669, 0.7084], ["Al", 0.9849, 0.9537, 0.7902], ["Al", 0.2141, 0.2595, 0.5424], ["Al", 0.879, 0.4237, 0.618], ["O", 0.5682, 0.4092, 0.5785], ["O", 0.3354, 0.2772, 0.7161], ["Al", 0.5613, 0.0698, 0.635], ["O", 0.2839, 0.5014, 0.7469], ["Al", 0.4686, 0.3264, 0.6896], ["Hf", 0.8487, 0.4801, 0.9062], ["O", 0.5506, 0.7414, 0.7304], ["O", 0.1663, 0.2878, 0.6167], ["O", 0.5063, 0.5202, 0.4967], ["Al", 0.6305, 0.3054, 0.8605], ["O", 0.8955, 0.865, 0.9822], ["O", 0.8356, 0.571, 0.8333], ["O", 0.5501, 0.6326, 0.8851], ["O", 0.9101, 0.1568, 0.6966], ["Al", 0.8716, 0.1908, 0.8531], ["O", 0.1455, 0.6061, 0.6088], ["Al", 0.2694, 0.6465, 0.7236], ["Al", 0.8281, 0.6938, 0.5492], ["Hf", 0.6644, 0.1464, 0.7654], ["O", 0.7048, 0.7544, 0.847], ["O", 0.6385, 0.8167, 0.9454], ["Al", 0.3396, 0.4985, 0.8062], ["O", 0.7566, 0.3011, 0.7294], ["Hf", 0.8151, 0.6987, 0.6469], ["O", 0.7215, 0.0724, 0.624], ["O", 0.967, 0.4174, 0.764], ["O", 0.3673, 0.3413, 0.8059], ["O", 0.0606, 0.6881, 0.97], ["O", 0.2293, 0.2469, 0.874], ["O", 0.5015, 0.1136, 0.7931], ["O", 0.0554, 0.2104, 0.5413], ["O", 0.9151, 0.4145, 0.5643], ["O", 0.9952, 0.7619, 0.6497], ["O", 0.1145, 0.9122, 0.8217], ["O", 0.8625, 0.9071, 0.8267], ["O", 0.3646, 0.3835, 0.457], ["Al", 0.4678, 0.9995, 0.831], ["O", 0.0166, 0.1397, 0.8703], ["Al", 0.0794, 0.595, 0.6603], ["O", 0.7667, 0.5925, 0.59], ["O", 0.7546, 0.8458, 0.6722], ["O", 0.8212, 0.6619, 0.9083], ["Al", 0.6379, 0.4038, 0.7504], ["O", 0.1801, 0.4735, 0.6717], ["O", 0.608, 0.9945, 0.8601], ["Al", 0.5168, 0.9902, 0.5486], ["O", 0.8914, 0.8878, 0.4637], ["O", 0.4282, 0.7356, 0.948], ["Hf", 0.6111, 0.0969, 0.9206], ["O", 0.089, 0.0305, 0.471], ["O", 0.986, 0.9077, 0.738], ["Hf", 0.6326, 0.9028, 0.7094], ["Hf", 0.9032, 0.7388, 0.8531], ["Al", 0.6474, 0.5045, 0.6129], ["O", 0.557, 0.228, 0.6525], ["O", 0.7341, 0.3947, 0.6399], ["O", 0.5694, 0.2283, 0.9616], ["O", 0.0735, 0.0429, 0.6275], ["O", 0.3846, 0.3757, 0.9785], ["Al", 0.1143, 0.6171, 0.9256], ["O", 0.2018, 0.5615, 0.8216], ["O", 0.2662, 0.8305, 0.4849], ["O", 0.4633, 0.8617, 0.5762], ["Al", 0.6867, 0.8996, 0.8234], ["O", 0.8752, 0.6768, 0.7144], ["O", 0.8182, 0.1825, 0.799], ["Al", 0.9969, 0.7818, 0.7094], ["O", 0.6271, 0.3713, 0.8083], ["O", 0.6692, 0.086, 0.7051], ["Hf", 0.6405, 0.5558, 0.832], ["Al", 0.4749, 0.2816, 0.5999], ["O", 0.3626, 0.3361, 0.5603], ["Al", 0.7827, 0.9714, 0.5817], ["Al", 0.3916, 0.2223, 0.7688], ["Hf", 0.2366, 0.9995, 0.5037], ["O", 0.7938, 0.2539, 0.4964], ["O", 0.617, 0.6296, 0.6484], ["O", 0.6177, 0.6088, 0.978], ["Al", 0.0269, 0.4991, 0.5354], ["O", 0.3816, 0.4772, 0.869], ["O", 0.2624, 0.5618, 0.9397], ["Hf", 0.1848, 0.7307, 0.828], ["O", 0.0674, 0.7135, 0.881], ["Al", 0.5242, 0.6185, 0.6943], ["Hf", 0.0687, 0.3016, 0.8998], ["Hf", 0.2481, 0.4486, 0.6083], ["Hf", 0.0785, 0.7793, 0.5888], ["O", 0.4418, 0.0067, 0.4973], ["Al", 0.4512, 0.4721, 0.545], ["O", 0.8018, 0.4439, 0.9631], ["O", 0.9044, 0.0602, 0.5656], ["O", 0.233, 0.0968, 0.5593], ["O", 0.271, 0.1302, 0.7865], ["O", 0.3757, 0.6637, 0.679], ["Hf", 0.3905, 0.7457, 0.6126], ["O", 0.3874, 0.5823, 0.5814], ["O", 0.9946, 0.272, 0.9543], ["O", 0.1649, 0.4278, 0.548], ["O", 0.3021, 0.7428, 0.7682], ["O", 0.538, 0.2695, 0.7407], ["O", 0.1013, 0.913, 0.5477], ["O", 0.7305, 0.1942, 0.8779], ["O", 0.9342, 0.5348, 0.651], ["Hf", 0.7586, 0.2159, 0.6665], ["O", 0.3307, 0.9912, 0.8602], ["O", 0.2258, 0.9307, 0.9547], ["O", 0.9163, 0.3401, 0.8668], ["Al", 0.67, 0.7198, 0.9051], ["O", 0.5127, 0.9446, 0.6645], ["O", 0.1314, 0.6231, 0.46], ["Hf", 0.0603, 0.1943, 0.6552], ["O", 0.4925, 0.1196, 0.5861], ["O", 0.9858, 0.653, 0.5494], ["O", 0.7101, 0.5437, 0.7653], ["O", 0.6918, 0.9608, 0.7701], ["O", 0.3993, 0.3771, 0.6402], ["O", 0.9082, 0.2622, 0.6243], ["O", 0.47, 0.9999, 0.9372], ["O", 0.1339, 0.1286, 0.9898], ["O", 0.0302, 0.1106, 0.7877], ["Hf", 0.89, 0.5713, 0.7693], ["O", 0.4771, 0.5917, 0.7987], ["Hf", 0.3533, 0.8873, 0.9177], ["Al", 0.0733, 0.0585, 0.5708], ["O", 0.5085, 0.8616, 0.8066], ["Al", 0.393, 0.6116, 0.9031], ["O", 0.2508, 0.1995, 0.4899], ["O", 0.0378, 0.4841, 0.9108], ["O", 0.7574, 0.7107, 0.5014], ["O", 0.6686, 0.9731, 0.5458], ["O", 0.9965, 0.7026, 0.798], ["Al", 0.4586, 0.7401, 0.7785], ["Al", 0.3686, 0.3199, 0.8635], ["O", 0.3142, 0.7352, 0.8743], ["O", 0.1011, 0.2736, 0.7147], ["O", 0.2362, 0.8149, 0.6132], ["O", 0.8393, 0.8149, 0.589], ["Al", 0.2179, 0.3822, 0.7162], ["O", 0.1212, 0.6786, 0.7082], ["O", 0.6157, 0.1269, 0.4615], ["Hf", 0.1775, 0.0847, 0.8344], ["Hf", 0.949, 0.2415, 0.752], ["Hf", 0.8872, 0.2359, 0.5471], ["O", 0.4969, 0.2373, 0.8764], ["O", 0.9789, 0.4632, 0.4845], ["O", 0.7502, 0.0392, 0.9509]]}, "definitions": "The barrier for holes is the channel's valence edge less the insulator's, and that for electrons is the insulator's conduction edge less the channel's. By our own rule, the glass's valence edge passes over one filled level for every 20 anions, which in oxides usually puts it 0.2 to 0.7 eV under the highest, and with nitrogen can put it further. Its conduction edge passes over up to as many empty levels that are spread over fewer than ten atoms.", "run_times": ["r²SCAN and HSE06 on the channel's crystal in our DFT code (8 atoms): 40 s on 16 vCPUs (AMD EPYC).", "melt, quench and vibrations of the glass with PET-MAD, 6 runs (108 atoms): 1,012 to 2,528 s each on 4 vCPUs (AMD EPYC, Intel Xeon).", "r²SCAN relaxation of the glass in our DFT code, 6 runs (108 atoms): 90 to 277 s each on 16 vCPUs (AMD EPYC, Intel Xeon).", "levels of the glass in our DFT code, once with HSE06 and twice with dielectric-dependent PBE0, 6 runs (108 atoms): 257 to 540 s each on 16 vCPUs (AMD EPYC, Intel Xeon).", "melt and quench of the insulator on the channel with PET-MAD, 10 runs (239 atoms): 541 to 3,159 s each on 16 vCPUs (AMD EPYC, Intel Xeon).", "r²SCAN relaxation of the stack in our DFT code, 10 runs (239 atoms): 146 to 323 s each on 16 vCPUs (AMD EPYC, Intel Xeon)."]}